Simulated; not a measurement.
{"formula": "C8H6CdClN3O3S", "space_group": "P2_1", "property": "Bader charges", "method": {"name": "r²SCAN+rVV10, with Bader's analysis of the density", "program": "our DFT code", "known_error": "In our tests on over 100 crystals, our DFT code's and VASP's mean charges of an element differed by 0.01 e in the median, and by about 0.3 e at most, in perchlorates, where our DFT code's match a calculation with all the electrons."}, "notes": ["Sites are numbered by element in the order of the structure's list, and are given only where an element's atoms differ by 0.05 e or more.", "A Bader charge is not an oxidation state: in a salt it's usually smaller, and in an alloy it also counts how the atoms share the space.", "Our own script averages the atoms' charges, and gives any maximum of the density on a bond between two like atoms of a non-metal or metalloid to those atoms.", "The remaining notes are on the crystal's structure and ground state.", "The gap in r²SCAN+rVV10 is typically 20 to 30% too narrow, by our tests."], "values": {"mean_charges_e": {"Cd": 1.34, "C": 0.29, "O": -1.41, "N": -1.0, "H": 0.14, "S": 3.42, "Cl": -0.66}, "charges_of_unlike_sites_e": {"C1": 0.0, "C2": -0.19, "C3": 0.03, "C4": 0.0, "C5": 0.31, "C6": -0.01, "C7": 1.08, "C8": 1.07, "N1": -0.81, "N2": -0.81, "N3": -1.37, "H1": 0.12, "H2": 0.08, "H3": 0.1, "H4": 0.22, "H5": 0.22, "H6": 0.1}, "mean_basin_volumes_Å3": {"Cd": 15.0, "C": 10.6, "O": 16.8, "N": 12.6, "H": 5.5, "S": 5.1, "Cl": 30.9}}, "structure": {"cell": {"a": 6.55, "b": 7.757, "c": 10.353, "beta": 99.32}, "sites": [["Cd", "2a", 0.0141, 0.0004, 0.4935], ["C", "2a", 0.0299, 0.7918, 0.9763], ["C", "2a", 0.0219, 0.247, 0.903], ["C", "2a", 0.12, 0.2872, 0.1352], ["C", "2a", 0.2216, 0.1964, 0.8919], ["C", "2a", 0.3192, 0.2371, 0.1228], ["C", "2a", 0.3714, 0.1898, 0.0029], ["C", "2a", 0.3964, 0.6041, 0.7204], ["C", "2a", 0.4344, 0.8801, 0.7006], ["O", "2a", 0.1212, 0.6124, 0.3226], ["O", "2a", 0.1305, 0.926, 0.3008], ["O", "2a", 0.3654, 0.7471, 0.1996], ["N", "2a", 0.2447, 0.6598, 0.6324], ["N", "2a", 0.2676, 0.834, 0.6203], ["N", "2a", 0.4815, 0.2391, 0.2333], ["H", "2a", 0.0849, 0.3222, 0.2303], ["H", "2a", 0.1864, 0.8317, 0.97], ["H", "2a", 0.2605, 0.1658, 0.7968], ["H", "2a", 0.4281, 0.4719, 0.7501], ["H", "2a", 0.4983, 1.0087, 0.7141], ["H", "2a", 0.4717, 0.6528, 0.0049], ["S", "2a", 0.1647, 0.7585, 0.2416], ["Cl", "2a", 0.2594, 0.2591, 0.5162]], "relaxed_in": "r²SCAN+rVV10", "starting_structure": "a measured one from the Crystallography Open Database"}, "ground_state": {"method": "r²SCAN+rVV10", "program": "our DFT code", "energy_above_hull_meV_per_atom": 251, "magnetic_order": "none"}, "run_times": {"this_property": ["Our DFT code, r²SCAN+rVV10 single point with Bader charges (46 atoms, 90 k-points): 44 s on 16 vCPUs (AMD EPYC)."]}}